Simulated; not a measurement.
{"formula": "Ce2Rh2Ga", "space_group": "C2/c", "property": "magnetic ground state among collinear orders", "method": {"name": "r²SCAN", "program": "dft", "known_error": "On compounds of Ce, Yb and the actinides in our tests, it told rightly whether a magnet has a net moment or is an antiferromagnet in 29 of 41, and gave moments to 30 of 43 that have no magnetic order. Its competing phases and elements may have used any of our builds. Put on one zero, their energies agreed within 0.13 meV per atom in nine of ten, but about one magnetic run in fifty ended in another state."}, "notes": ["The moments are spins alone, and a site's is that within a sphere whose radius is about 0.4 of its atom's shortest bond.", "The polarisation is averaged over about 0.1 eV.", "r²SCAN leaves the 4f electron of trivalent Ce at the Fermi level, which can make an insulator a metal. A partly filled 4f shell has several states in r²SCAN, and a calculation can end in one that is up to 0.1 eV per atom above the lowest.", "r²SCAN can give a metal moments that are too large, or that the real one lacks, and can choose the wrong order.", "The moment on Ce is the spin alone, without the orbital moment, which opposes the spin and is usually larger."], "caution": "Some of these results are doubtful; see the notes after them.", "values": {"magnetic_order": "ferromagnetic", "kind_of_order_is_decided_in_this_method": false, "net_moment_μB_per_formula_unit": 1.68, "magnetisation_T": 0.19, "site_moments_μB": {"Ce": 0.75, "Rh": -0.06}, "spin_polarisation_at_fermi_level_percent": 47, "list_of_orders": [{"order": "parallel spins", "energy_meV_per_magnetic_atom": 0}, {"order": "spins opposed in all of the Ce–Ce pairs at 3.53 Å, half at 3.67 Å and none at 4.36 Å", "energy_meV_per_magnetic_atom": 1.4}, {"order": "spins opposed in all of the Ce–Ce pairs at 3.53 Å, none at 3.67 Å and all at 4.36 Å", "energy_meV_per_magnetic_atom": 4.3}, {"order": "spins opposed in half of the Ce–Ce pairs at 3.53 Å, half at 3.67 Å and half at 4.36 Å", "energy_meV_per_magnetic_atom": 4.4}]}, "structure": {"cell": {"a": 10.109, "b": 5.401, "c": 7.979, "beta": 106.43}, "sites": [["Ce", "8f", 0.1464, 0.1639, 0.1467], ["Rh", "8f", 0.1309, 0.3627, 0.5149], ["Ga", "4e", 0, 0.6487, 0.25]], "relaxed_in": "r²SCAN", "starting_structure": "a calculated one from the Open Quantum Materials Database"}, "ground_state": {"method": "r²SCAN", "program": "dft", "energy_above_hull_meV_per_atom": 23}, "notes_on_the_results": {"notes": ["By their coarse meshes of k-points, the list's energies can be several meV off.", "The magnetic order is undecided, since the lowest states are too close to rank with confidence. One of them has opposed spins and no net moment, and the values are for another.", "This is the lowest state found from 12 collinear starts. The list's distances and energies, per Ce, are from rougher runs with fewer k-points, on the structure relaxed from parallel spins. With the two compared states relaxed and with the full k-points, the best other state lies 0.8 meV per Ce higher. The list leaves out further states, from +5.4 up."]}}